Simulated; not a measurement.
{"formula": "Fe3Ir3Ga2", "space_group": "Pmmm", "property": "relaxed structure and formation energy", "method": {"name": "r²SCAN", "program": "our DFT code", "known_error": "On magnetic metals in our tests, it missed measured formation enthalpies by 0.08 eV per atom and volumes by 2% on average. Its competing phases and elements may have used any of our builds. Put on one zero, their energies agreed within 0.13 meV per atom in nine of ten, but about one magnetic run in fifty ended in another state."}, "notes": ["A learned potential took the relaxation's first steps, and DFT finished it. No distortion of lower symmetry was looked for, except any that an order of spins or orbitals brings, so the crystal may be unstable against one.", "The values with spin–orbit coupling rest on a further run, with no atom moved and the spins started along c. All the others leave it out. In our tests on six compounds, our DFT code and VASP differed by 0.01 eV per atom on average in the coupling's effect on the formation energy.", "The hull is built from a list of measured and predicted phases of these elements, in the same method. Most of those were relaxed by a learned potential and then loosely by DFT, which in a few left the potential's cell as it was.", "In our tests the cohesive energies of 22 transition metals missed by 0.4 eV per atom on average, and a compound carries its elements' errors in proportion.", "The states at the Fermi level are averaged over about 0.1 eV.", "A label such as Fe1 counts that element's sites, in the structure's order.", "The formation energy is relative to ferromagnetic bcc Fe, fcc Ir and α-Ga.", "r²SCAN puts the magnetic metals Cr, Fe and Co too low in energy beside many of their compounds, so one that has been made can seem unstable, most of all where that element is among its competing phases. In our tests, the formation energies of CoSb, Co₂P, Zr₂Co, HfCo₂, FeGe, FeSi and Cr₃Si lay about 0.1 to 0.2 eV per atom above measured ones, but those of Pt's alloys with Cr or Fe (CrPt₃, FePt, FePt₃ and Fe₃Pt) lay about as far below.", "r²SCAN can give a metal moments that are too large, or that the real one lacks, and can choose the wrong order."], "caution": "Some of these results are doubtful; see the notes after them.", "values": {"formation_energy_eV_per_atom": -0.282, "energy_above_hull_meV_per_atom": 55, "cohesive_energy_eV_per_atom": 5.41, "band_gap_eV": 0.0, "states_at_fermi_level_per_eV_per_atom": 0.4, "unenhanced_sommerfeld_coefficient_mJ_per_K2_per_mol_of_atoms": 0.93, "density_g_per_cm3": 13.76, "volume_Å3_per_atom": 13.33, "magnetic_order": "antiferromagnetic", "kind_of_order_is_decided_in_this_method": false, "net_moment_μB_per_formula_unit": 0.0, "formation_energy_with_spin_orbit_eV_per_atom": -0.268, "band_gap_with_spin_orbit_eV": 0.0, "states_at_fermi_level_with_spin_orbit_per_eV_per_atom": 0.4, "dimensions_of_bonding": 3, "is_polar": false, "nearest_neighbours_Å": {"Fe–Fe": 2.55, "Ir–Ga": 2.57, "Fe–Ir": 2.58}, "neighbours": {"Fe1": "4 Fe at 2.55 Å, 4 Ga at 2.59 Å and 6 Ir (2 at 2.97 and 4 at 3.00 Å)", "Fe2": "4 Fe (2 at 2.55, 1 at 2.89 and 1 at 3.05 Å), 6 Ir (2 at 2.58, 2 at 2.60 and 2 at 2.62 Å) and 4 Ga at 3.00 Å", "Ir1": "6 Fe (4 at 2.60 and 2 at 2.97 Å), 4 Ga at 2.61 Å and 4 Ir at 3.00 Å", "Ir2": "4 Ga at 2.57 Å, 8 Fe (4 at 2.58 and 4 at 3.00 Å) and 2 Ir at 2.97 Å", "Ir3": "4 Ga at 2.58 Å, 4 Fe at 2.62 Å and 6 Ir (2 at 2.97 and 4 at 3.00 Å)", "Ga": "6 Ir (2 at 2.57, 2 at 2.58 and 2 at 2.61 Å), 6 Fe (2 at 2.59 and 4 at 3.00 Å) and 2 Ga at 2.94 and 2.99 Å"}, "lowest_mixture_of_other_formulas": [{"formula": "Fe3Ir", "space_group": "P4/mmm", "share_of_atoms": 0.375, "formation_energy_eV_per_atom": -0.164, "structure_is_by_analogy": true}, {"formula": "Ir2FeGa", "space_group": "Fm-3m", "share_of_atoms": 0.375, "formation_energy_eV_per_atom": -0.35, "structure_is_from": "the Materials Project"}, {"formula": "Ir3Ga5", "space_group": "P-4n2", "share_of_atoms": 0.25, "formation_energy_eV_per_atom": -0.517, "structure_is_from": "the Materials Project"}], "energy_above_that_mixture_meV_per_atom": 40}, "structure": {"cell": {"a": 4.206, "b": 4.275, "c": 5.932}, "sites": [["Fe", "1a", 0, 0, 0], ["Fe", "2s", 0.5, 0, 0.2432], ["Ir", "1c", 0, 0, 0.5], ["Ir", "1f", 0.5, 0.5, 0], ["Ir", "1h", 0.5, 0.5, 0.5], ["Ga", "2r", 0, 0.5, 0.2479]], "relaxed_in": "r²SCAN", "before_relaxation": {"source": "a calculated one from the Alexandria database", "space_group": "Pmmm", "cell": {"a": 4.213, "b": 4.277, "c": 6.022}, "sites": [["Fe", "1a", 0, 0, 0], ["Fe", "2s", 0.5, 0, 0.2392], ["Ir", "1c", 0, 0, 0.5], ["Ir", "1f", 0.5, 0.5, 0], ["Ir", "1h", 0.5, 0.5, 0.5], ["Ga", "2r", 0, 0.5, 0.2474]]}}, "notes_on_the_results": {"notes": ["The crystal lies 55 meV per atom above another structure of this formula, one from our own calculations in space group Ibam. That structure has a formation energy of −0.338 eV per atom and 13.2 Å³ per atom, and is listed with 16 atoms in its primitive cell. On its own mesh of k-points, that structure's gap is zero in r²SCAN.", "The magnetic order is undecided, since the lowest states are too close to rank with confidence."]}, "run_times": {"relaxation_and_ground_state": ["The learned potential PET-OMat, first guess at the structure, which DFT may not use (8 atoms): 6 s on 4 vCPUs (AMD EPYC).", "Our DFT code, r²SCAN single point, 11 runs (8 atoms): from 8 s (420 k-points, light settings) to 55 s (420 k-points, spin-polarised, light settings) on 4 vCPUs (AMD EPYC), summing to 3.5 min.", "Our DFT code, r²SCAN single point, 18 runs (spin-polarised): from 8 s (8 atoms, 810 k-points) to 33 s (32 atoms, 120 k-points, light settings) on 16 vCPUs (AMD EPYC), summing to 5.1 min.", "Our DFT code, r²SCAN relaxation, 3 runs (spin-polarised): from 17 s (8 atoms, 350 k-points, 6 steps) to 30 s (16 atoms, 196 k-points, 6 steps) on 16 vCPUs (AMD EPYC), summing to 73 s.", "Our DFT code, r²SCAN single point with band energies (16 atoms, 432 k-points, bands at 207 k-points, spin-polarised): 52 s on 16 vCPUs (AMD EPYC).", "Our DFT code, r²SCAN single point with density of states (16 atoms, 96 k-points, 768-point k-mesh for the density of states, spin-polarised): 34 s on 16 vCPUs (AMD EPYC).", "Our DFT code, r²SCAN+SOC single point with density of states (16 atoms, 96 k-points, 768-point k-mesh for the density of states): 2.1 min on 16 vCPUs (AMD EPYC).", "Together these used 2.9 vCPU-hours."]}}